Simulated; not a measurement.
{"reaction": "Ge(OiPr)4 + H2S → Ge(OiPr)3(SH) + iPrOH", "what": "Exchange of OiPr in tetraisopropoxygermane with H2S, in the gas", "ligands": {"OiPr": "isopropoxo", "SH": "sulfanyl"}, "about": "Each species is calculated as one uncharged molecule in vacuum, in its lowest form found, whatever its form in a real solid, liquid or vapour. Molecules are chosen to fill series, and some have never been made.", "series": ["Exchange of OiPr in M(OiPr)4 with H2S, in the gas", "Exchange of X in GeX4 with H2S, in the gas", "Exchange of OiPr in Ge(OiPr)4 with a co-reactant, in the gas"], "method": {"program": "The DFT code, in Gaussian basis sets, with all electrons and scalar relativity (X2C).", "structures": "Shapes, conformers and spins were searched with the learned potential OrbMol-v2. The lowest few of each spin were then relaxed in PBE0-D3(BJ), which also gave the harmonic vibrations. That used x2c-TZVPPall on C and H, and the energies' basis on other atoms.", "energies": "Single points on those structures, each with a search for lower electronic states, in x2c-TZVPPall (quadruple zeta from K on) with added diffuse functions, and with no counterpoise correction. Open shells are unrestricted, and so is a singlet where that lowers it. Each species has the spin that is lowest in ωB97M-V, which is the main method. ωB97M(2) is a double hybrid.", "thermal_terms": "An ideal gas at 1 bar, of rigid rotors with PBE0-D3(BJ)'s unscaled harmonic vibrations. The entropy of modes under about 100 cm⁻¹ is damped by Grimme's formula. Only one conformer counts, so entropies and free energies of floppy molecules are rough. All the methods share these terms, and the spin–orbit shift.", "charges_and_bond_orders": "Intrinsic charges and spin populations come from the DFT code's own form of intrinsic atomic orbitals, and bond orders are Wiberg–Mayer indices in similar orbitals.", "spin_orbit_coupling": "Only degenerate radicals' first-order lowering is counted, from their PBE0 orbitals, or for a free atom from the DFT code's built-in PBE atom."}, "check_against_measurements": "This reaction counts as unchecked, as the check had too few cases like it. On 30 measured exchange enthalpies (nearly all the mean, per ligand, of replacing all of a centre's halides, methyls or hydrides with HF or water), ωB97M-V is off by a mean of 5 kJ/mol (11%), and passes the marks that were set beforehand.", "check_of_the_search": "Of 139 random reactions that were searched again, with 2.5 times the effort and other random starts, 0 of 263 species and 2 of 32 saddles came out over 4 kJ/mol lower. The largest fall in a barrier was 41 kJ/mol (13%). The reaction enthalpies moved by a mean of 0.1 kJ/mol (0.04%). That leaves out 1 whose repeat hadn't ended.", "products_less_reactants": {"enthalpy_at_298_K_kJ_per_mol": {"ωB97M-V": 2.1, "PBE0-D3(BJ)": -8.4, "r²SCAN-D4": -1.4, "ωB97M(2)": 2.0}, "agreement": "The 4 values leave its sign open, as at least one is within 4 kJ/mol of zero. They span 10 kJ/mol.", "its_parts_kJ_per_mol": {"ωB97M-V electronic energy": -5.3, "spin–orbit shift": 0.0, "PBE0-D3(BJ) zero-point energy": 9.9, "heating to 298 K": -2.5}, "PBE0-D3(BJ)_entropy_at_298_K_J_per_mol_K": 46, "ωB97M-V_Gibbs_energy_at_1_bar_kJ_per_mol": {"298 K": -12, "500 K": -23, "700 K": -35}, "D3(BJ)_dispersion's_part_of_PBE0's_value_kJ_per_mol": 5.1}, "barrier": {"path": "One step, in the reactant's spin, in which one molecule of the co-reactant binds to the centre, and passes a hydrogen to the leaving ligand's donor atom. No other mechanism was searched, and one may be faster. Any complex of the two reactants isn't calculated here. Where a Lewis acid meets a base such as NH3 or H2O, the barrier from their complex can be higher by 100 kJ/mol or more.", "search": "It's the lowest found in 48 tries with the learned potential OrbMol-v2, refined in PBE0-D3(BJ). Only the potential's own saddle, which lies close by, was followed downhill to both sides.", "check_against_measurements": "This kind of step is unchecked, as the check had no such case. A check on 9 measured activation energies (of β-hydride elimination from alkyls of B, Al and Ga, and of the decay of SiH4, Si2H6 and GeH4) missed its marks, as only 5 gave a saddle in PBE0. With ωB97M-V added for such saddles, 9 of the same cases give one, and ωB97M-V is off by a mean of 10 kJ/mol (6.3%), and most on Si2H6, whose saddle lies under its products. Its changes between like molecules are 83% off, and too few are clear for a verdict.", "from_the_separate_reactants_to_the_saddle_without_tunnelling": {"enthalpy_at_298_K_kJ_per_mol": {"ωB97M-V": 70.8, "PBE0-D3(BJ)": 55.0, "r²SCAN-D4": 52.8, "ωB97M(2)": 73.5}, "agreement": "The 4 values agree on its sign. They span 21 kJ/mol, or 29% of ωB97M-V's.", "its_parts_kJ_per_mol": {"ωB97M-V electronic energy": 71.7, "spin–orbit shift": 0.0, "PBE0-D3(BJ) zero-point energy": 3.5, "heating to 298 K": -4.4}, "PBE0-D3(BJ)_entropy_at_298_K_J_per_mol_K": -161, "ωB97M-V_Gibbs_energy_at_1_bar_kJ_per_mol": {"298 K": 119, "500 K": 152, "700 K": 184}, "D3(BJ)_dispersion's_part_of_PBE0's_value_kJ_per_mol": -20.7}, "saddle_in_PBE0-D3(BJ)": {"imaginary_wavenumber_cm⁻¹": 387, "breaking": [{"bond": "S–H", "length_Å": 1.703, "order": 0.42}, {"bond": "Ge–O", "length_Å": 1.87, "order": 0.56}], "forming": [{"bond": "O–H", "length_Å": 1.133, "order": 0.47}, {"bond": "Ge–S", "length_Å": 2.906, "order": 0.25}], "moving_hydrogen's_intrinsic_charge_e": 0.28, "centre's_intrinsic_charge_e": 1.55, "atoms_Å": "Ge 0.000 0.000 0.000; C -3.056 0.716 1.527; C -2.458 -0.633 1.184; C -2.931 -1.728 2.114; O -1.036 -0.574 1.296; H -2.792 1.000 2.548; H -2.687 1.488 0.849; H -4.145 0.686 1.446; H -2.725 -0.904 0.157; H -2.491 -2.686 1.835; H -4.018 -1.822 2.074; H -2.640 -1.502 3.142; C 1.995 -2.489 1.240; C 2.449 -1.639 0.076; C 3.335 -2.375 -0.900; O 1.300 -1.161 -0.677; H 2.862 -2.811 1.820; H 1.468 -3.379 0.890; H 1.334 -1.928 1.902; H 2.938 -0.736 0.439; H 2.825 -3.253 -1.301; H 4.242 -2.709 -0.394; H 3.619 -1.727 -1.729; C -2.305 2.308 -2.318; C -1.494 1.034 -2.220; C -0.696 0.761 -3.476; O -0.605 1.194 -1.115; H -2.874 2.478 -1.403; H -1.649 3.165 -2.481; H -3.007 2.246 -3.153; H -2.161 0.188 -2.032; H -1.359 0.655 -4.337; H -0.004 1.584 -3.668; H -0.119 -0.159 -3.379; C 1.593 3.197 1.417; C 0.792 1.960 1.758; C 0.972 1.522 3.197; O 1.212 0.908 0.894; H 2.658 3.004 1.562; H 1.432 3.477 0.376; H 1.304 4.035 2.055; H -0.271 2.179 1.591; H 2.022 1.289 3.387; H 0.663 2.311 3.886; H 0.376 0.631 3.397; S -1.054 -2.220 -1.552; H 0.564 -1.890 -1.134; H -1.259 -2.906 -0.418"}}, "rates": {"method": "Transition-state theory for this one path, with no tunnelling or recrossing, for a free precursor molecule in 100 Pa of the co-reactant. It's capped where the step or its reverse would outrun the collisions of hard spheres 5 Å across. Where the two bind by over about 90 kJ/mol, most of the precursor can be held as their complex, and reacts more slowly than this. It's the forward rate alone, in the high-pressure limit, so a small molecule at a reactor's pressure can be far slower, and a surface far faster. The rates aren't checked against measurements, and an error of 10 kJ/mol changes one 8-fold at 300 °C. The methods share their entropies, whose error can be tenfold too, and isn't in the spread.", "200 °C": {"log10_of_the_rate_per_s": {"ωB97M-V": -6.3, "PBE0-D3(BJ)": -4.5, "r²SCAN-D4": -4.3, "ωB97M(2)": -6.6}, "spread_across_methods_in_powers_of_ten": 2.3, "in_ωB97M-V": {"set_by": "the saddle", "ΔH_kJ_per_mol": 72, "log10_of_the_prefactor_of_exp(−ΔH/RT)_per_s": 1.6}}, "300 °C": {"log10_of_the_rate_per_s": {"ωB97M-V": -4.8, "PBE0-D3(BJ)": -3.4, "r²SCAN-D4": -3.2, "ωB97M(2)": -5.1}, "spread_across_methods_in_powers_of_ten": 1.9, "in_ωB97M-V": {"set_by": "the saddle", "ΔH_kJ_per_mol": 72, "log10_of_the_prefactor_of_exp(−ΔH/RT)_per_s": 1.7}}, "400 °C": {"log10_of_the_rate_per_s": {"ωB97M-V": -3.8, "PBE0-D3(BJ)": -2.6, "r²SCAN-D4": -2.4, "ωB97M(2)": -4.0}, "spread_across_methods_in_powers_of_ten": 1.6, "in_ωB97M-V": {"set_by": "the saddle", "ΔH_kJ_per_mol": 73, "log10_of_the_prefactor_of_exp(−ΔH/RT)_per_s": 1.9}}}, "species": [{"species": "Ge(OiPr)4", "name": "tetraisopropoxygermane", "formula": "C12H28GeO4", "spin": "singlet", "starts_relaxed": {"by the learned potential": 48, "by DFT, until clearly higher": 2}, "in_PBE0-D3(BJ)": {"bonds_to_the_centre": [{"ligand": "OiPr", "count": 4, "distances_Å": {"Ge–O": 1.751}, "bond_order": 0.78, "relaxed_force_constant_N_per_m": 404, "ligand's_intrinsic_charge_e": -0.41}], "angles_degrees": {"O–Ge–O": [106, 117]}, "centre's_charge_e": {"intrinsic": 1.63, "Bader": 2.49}, "dipole_moment_D": 0.02, "highest_filled_level_eV": -7.81, "orbital_gap_eV": 7.57, "zero_point_energy_kJ_per_mol": 1035.5, "entropy_at_298_K_J_per_mol_K": 668, "strongest_harmonic_infrared_bands_[cm⁻¹,km/mol]": [[707, 146], [1008, 579], [1151, 482], [3048, 123], [3129, 251]], "atoms_Å": "Ge 0.000 0.000 0.000; C -3.332 -0.673 2.160; C -2.529 -0.711 0.879; C -2.607 -2.059 0.191; O -1.180 -0.397 1.231; H -2.963 -1.427 2.858; H -3.250 0.305 2.635; H -4.386 -0.874 1.957; H -2.903 0.060 0.196; H -2.017 -2.069 -0.727; H -3.641 -2.296 -0.068; H -2.226 -2.842 0.850; C 1.279 -2.962 0.873; C 1.793 -2.096 -0.259; C 2.417 -2.911 -1.369; O 0.728 -1.347 -0.849; H 2.096 -3.536 1.316; H 0.525 -3.659 0.502; H 0.825 -2.356 1.659; H 2.538 -1.396 0.137; H 1.683 -3.604 -1.785; H 3.263 -3.488 -0.991; H 2.771 -2.261 -2.170; C -1.429 1.664 -3.379; C -0.323 1.085 -2.528; C 0.912 1.964 -2.512; O -0.855 0.931 -1.211; H -2.305 1.014 -3.363; H -1.721 2.646 -3.000; H -1.099 1.776 -4.413; H -0.050 0.096 -2.914; H 1.308 2.083 -3.522; H 0.666 2.952 -2.115; H 1.697 1.532 -1.889; C 0.408 2.990 1.404; C 1.047 1.712 1.911; C 2.370 1.965 2.597; O 1.308 0.812 0.832; H 1.069 3.484 0.690; H -0.542 2.787 0.906; H 0.217 3.675 2.233; H 0.362 1.227 2.615; H 3.069 2.437 1.904; H 2.236 2.623 3.457; H 2.807 1.027 2.942"}}, {"species": "H2S", "name": "hydrogen sulfide", "formula": "H2S", "smiles": "S", "spin": "singlet"}, {"species": "Ge(OiPr)3(SH)", "name": "triisopropoxy(sulfanyl)germane", "formula": "C9H22GeO3S", "spin": "singlet", "starts_relaxed": {"by the learned potential": 48, "by DFT, until clearly higher": 2}, "in_PBE0-D3(BJ)": {"bonds_to_the_centre": [{"ligand": "OiPr", "count": 3, "distances_Å": {"Ge–O": 1.752}, "bond_order": 0.8, "relaxed_force_constant_N_per_m": 400, "ligand's_intrinsic_charge_e": -0.4}, {"ligand": "SH", "count": 1, "distances_Å": {"Ge–S": 2.203}, "bond_order": 0.93, "relaxed_force_constant_N_per_m": 224, "ligand's_intrinsic_charge_e": -0.19}], "angles_degrees": {"O–Ge–O": [105, 106, 116], "O–Ge–S": [107, 108, 115]}, "centre's_charge_e": {"intrinsic": 1.41, "Bader": 2.25}, "dipole_moment_D": 0.6, "highest_filled_level_eV": -7.6, "orbital_gap_eV": 7.17, "zero_point_energy_kJ_per_mol": 801.3, "entropy_at_298_K_J_per_mol_K": 616, "strongest_harmonic_infrared_bands_[cm⁻¹,km/mol]": [[999, 178], [1008, 205], [1147, 311], [1410, 91], [3133, 176]], "atoms_Å": "Ge 0.000 0.000 0.000; C 1.567 -1.371 2.538; C 2.236 -0.406 1.580; C 3.711 -0.690 1.418; O 1.659 -0.493 0.271; H 2.023 -1.299 3.527; H 0.502 -1.153 2.642; H 1.675 -2.397 2.180; H 2.102 0.615 1.953; H 4.224 -0.603 2.377; H 4.163 0.012 0.717; H 3.860 -1.702 1.035; C -0.342 -3.380 -0.259; C -1.428 -2.347 -0.482; C -2.808 -2.882 -0.170; O -1.224 -1.211 0.357; H 0.643 -2.969 -0.486; H -0.345 -3.707 0.783; H -0.506 -4.251 -0.897; H -1.401 -2.028 -1.532; H -3.564 -2.116 -0.339; H -2.861 -3.195 0.875; H -3.037 -3.743 -0.801; C -2.314 1.246 2.431; C -1.620 1.854 1.231; C -1.486 3.357 1.330; O -0.303 1.310 1.119; H -1.748 1.467 3.339; H -3.320 1.656 2.543; H -2.389 0.165 2.319; H -2.196 1.613 0.327; H -0.991 3.757 0.444; H -0.892 3.622 2.207; H -2.468 3.826 1.422; S -0.184 0.530 -2.130; H 1.068 1.016 -2.150"}}, {"species": "iPrOH", "name": "isopropanol", "formula": "C3H8O", "smiles": "CC(C)O", "spin": "singlet"}], "run_times": ["search over shapes, conformers and spins, with the learned potential OrbMol-v2, 4 runs (3 to 45 atoms): 17 to 816 s each on 4 vCPUs (AMD EPYC).", "PBE0-D3(BJ) relaxations and vibrations, in the DFT code, 2 runs (36 to 45 atoms): 490 to 702 s each on 16 vCPUs (AMD EPYC).", "single points in four functionals, with PBE0's charges and bond orders, in the DFT code, 2 runs (36 to 45 atoms): 209 to 296 s each on 16 vCPUs (AMD EPYC).", "PBE0-D3(BJ) relaxations and vibrations, in the DFT code, 2 runs (3 to 12 atoms): 8 to 21 s each on 4 vCPUs (AMD EPYC).", "single points in four functionals, with PBE0's charges and bond orders, in the DFT code, 2 runs (3 to 12 atoms): 10 to 40 s each on 4 vCPUs (AMD EPYC).", "search for the saddle point, with the learned potential OrbMol-v2 (48 atoms): 3,281 s on 4 vCPUs (AMD EPYC).", "PBE0-D3(BJ) saddle search and vibrations, in the DFT code (48 atoms): 356 s on 32 vCPUs (AMD EPYC).", "single points in four functionals, with PBE0's charges and bond orders, in the DFT code (48 atoms): 248 s on 32 vCPUs (AMD EPYC)."]}